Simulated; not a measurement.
{"formula": "LuAl2", "space_group": "Fd-3m", "property": "relaxed structure and ground state", "method": {"name": "r²SCAN0", "program": "dft", "in_general": "The crystal is relaxed with density functional theory in a plane-wave PAW code, using r²SCAN0, a hybrid of r²SCAN with a quarter of exact exchange, with spin. DFT starts from a learned potential's guess (PET-MAD or PET-OMat) where that lies near the starting structure, and from the starting structure too where the guess goes far. A few collinear magnetic orders are tried wherever a moment survives, and the relaxation keeps the starting symmetry unless such an order lowers it. All this is at 0 K, for perfectly ordered crystals, without zero-point energy, spin–orbit coupling, a Hubbard U or long-range dispersion forces. Here r²SCAN relaxes each crystal first and searches its magnetic orders. r²SCAN0 then relaxes it again on a coarser k-mesh, and its energy is corrected to the usual mesh by the change that r²SCAN shows between the two. In HSE06, where we tested it, that leaves an error of about 2 meV per atom in an insulator, and up to 20 in a metal. Where both functionals give a crystal no moments and a gap of over 0.15 eV, and r²SCAN shows that the coarser mesh displaces its structure, that is corrected in the same way."}, "notes": ["r²SCAN0 began from r²SCAN's result, and ran on a coarser k-mesh. Its energy is corrected to the usual mesh by the change that r²SCAN shows between the two, which in a metal leaves it uncertain by 5 to 20 meV per atom."], "values": {"volume_Å3_per_atom": 19.15, "density_g_per_cm3": 6.62, "formation_energy_eV_per_atom": -0.561, "band_gap_eV": 0.0, "magnetic_order": "none"}, "structure": {"origin_choice": 2, "cell": {"a": 7.718}, "sites": [["Lu", "8a", 0.125, 0.125, 0.125], ["Al", "16d", 0.5, 0.5, 0.5]], "relaxed_in": "r²SCAN0", "starting_structure": "a calculated one from the Materials Project", "before_relaxation": {"space_group": "Fd-3m", "origin_choice": 2, "cell": {"a": 7.712}, "sites": [["Lu", "8a", 0.125, 0.125, 0.125], ["Al", "16d", 0.5, 0.5, 0.5]]}}, "notes_on_the_results": {"notes": ["Relaxed LuAl₂: space group Fd-3m, 6 atoms in the primitive cell, 19.15 Å³ per atom, 6.62 g/cm³", "Neighbours: Lu has 12 Al at 3.20 Å and 4 Lu at 3.34 Å. Al has 6 Al at 2.73 Å and 6 Lu at 3.20 Å [icosahedron].", "Formation energy: −0.561 eV per atom, from hcp Lu (space group P6_3/mmc, ferromagnetic in the lowest state that our search found in r²SCAN0, unlike the real metal) and fcc Al (space group Fm-3m).", "Magnetism: no moments. No lower state with moments came from a search in r²SCAN.", "r²SCAN had relaxed the crystal to 19.04 Å³ per atom.", "Band gap (r²SCAN0): none, so it is a metal."]}, "run_times": {"this_calculation": ["r²SCAN single point, 11 runs (6 atoms): from 4 s (5×5×5 k-mesh) to 9 s (8×8×8 k-mesh, light settings) on 4 vCPUs, summing to 71 s.", "r²SCAN single point, 3 runs (12 atoms, spin-polarised, light settings): from 4 s (256 k-points) to 10 s (216 k-points) on 16 vCPUs (AMD EPYC), summing to 22 s.", "r²SCAN relaxation (6 atoms, 7×7×7 k-mesh, 4 steps): 9 s on 4 vCPUs (AMD EPYC).", "r²SCAN0 relaxation (6 atoms, 5×5×5 k-mesh, 4 steps): 31 s on 16 vCPUs (AMD EPYC).", "Together these used 19 vCPU-minutes."]}}